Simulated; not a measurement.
{"formula": "Cu2Al2TeS3", "space_group": "C2", "property": "Seebeck coefficient against doping and temperature", "of": {"carriers": "holes"}, "method": {"name": "Boltzmann equation at a constant relaxation time, on HSE06's bands with spin–orbit coupling", "program": "The DFT code and BoltzTraP2 26.3.1", "known_error": "In our only tests with gaps over 1 eV in r²SCAN, on three oxides and TiCoSb, whose gaps reach 2.2 eV, it fell short of all 14 measured coefficients, typically by a third. Our tests had bands that were fitted to HSE06's levels at fewer k-points."}, "notes": ["Each mass is that of one parabolic band with as many holes and the same conductivity or Seebeck coefficient.", "The values without an axis are for grains of all orientations side by side. In so low a symmetry the axes are the conductivity's principal ones, which are found anew at each doping and temperature.", "While one sign of carrier conducts, the coefficient depends on how the relaxation time changes with energy, and not on its length. The second set of values has scattering in proportion to the density of states, which in doped crystals missed measurements by more, nearly always falling short, and sometimes had the wrong sign.", "Doping only moves the Fermi level in the static crystal's bands, which is crude at 10²¹ per cm³. Phonon drag and polarons are left out, and whether the crystal can be so doped or so heated isn't calculated.", "The remaining notes are on the crystal's structure and ground state.", "r²SCAN puts Cu's and Ag's filled d levels too high, so such a compound's gap is typically 0.6 to 1.1 eV too narrow, and can close."], "caution": "Some of these results are doubtful; see the notes after them.", "values": {"net_doping_per_cm3": [1e+18, 1e+19, 1e+20, 1e+21], "seebeck_coefficient_microvolt_per_K": {"300 K": [558, 368, 219, 110], "600 K": [729, 531, 339, 166], "900 K": [786, 588, 391, 201]}, "seebeck_coefficient_with_scattering_by_density_of_states_microvolt_per_K": {"300 K": [416, 223, 65, 22], "600 K": [575, 378, 191, 65], "900 K": [669, 471, 277, 116]}, "seebeck_coefficient_by_axis_microvolt_per_K": {"best conducting": {"300 K": [522, 331, 186, 112], "600 K": [705, 508, 320, 166], "900 K": [789, 591, 394, 201]}, "second": {"300 K": [589, 398, 240, 104], "600 K": [739, 541, 347, 162], "900 K": [779, 581, 384, 199]}, "third": {"300 K": [607, 415, 253, 115], "600 K": [752, 554, 358, 171], "900 K": [793, 594, 397, 203]}}, "conductivity_over_relaxation_time_1e18_per_ohm_m_s": {"300 K": [0.03, 0.3, 2.6, 20], "600 K": [0.02, 0.2, 1.9, 16], "900 K": [0.015, 0.15, 1.5, 13]}, "conductivity_over_relaxation_time_by_axis_1e18_per_ohm_m_s": {"best conducting": {"300 K": [0.046, 0.44, 3.5, 24], "600 K": [0.023, 0.23, 2.2, 19], "900 K": [0.017, 0.17, 1.7, 15]}, "second": {"300 K": [0.028, 0.28, 2.7, 22], "600 K": [0.022, 0.22, 2.1, 17], "900 K": [0.016, 0.16, 1.6, 14]}, "third": {"300 K": [0.016, 0.16, 1.7, 15], "600 K": [0.015, 0.15, 1.4, 13], "900 K": [0.012, 0.12, 1.2, 10]}}, "fermi_level_below_the_valence_band_top_eV": {"300 K": [-0.09, -0.02, 0.05, 0.14], "600 K": [-0.27, -0.16, -0.03, 0.11], "900 K": [-0.5, -0.32, -0.14, 0.06]}, "conductivity_mass_in_electron_masses": {"300 K": [0.93, 0.95, 1.1, 1.4], "600 K": [1.4, 1.4, 1.5, 1.7], "900 K": [1.9, 1.9, 1.9, 2.1]}, "seebeck_mass_in_electron_masses": {"300 K": [1.7, 1.7, 2.4, 4.0], "600 K": [3.1, 3.1, 3.2, 3.5], "900 K": [3.2, 3.2, 3.2, 3.2]}, "highest_power_factor_over_relaxation_time_1e10_W_per_m_K2_s": {"300 K": 24, "600 K": 45, "900 K": 53}, "doping_at_that_power_factor_per_cm3": {"300 K": 9e+20, "600 K": 1e+21, "900 K": 1e+21}, "seebeck_coefficient_at_that_power_factor_microvolt_per_K": {"300 K": 117, "600 K": 166, "900 K": 201}, "gap_of_these_bands_eV": 2.35}, "structure": {"cell": {"a": 12.073, "b": 5.477, "c": 5.485, "beta": 116.09}, "sites": [["Cu", "4c", 0.1373, 0, 0.8612], ["Al", "4c", 0.1321, 0.5441, 0.4006], ["Te", "2a", 0, 0.2658, 0], ["S", "2b", 0, 0.7727, 0.5], ["S", "4c", 0.25, 0.2785, 0.7402]], "relaxed_in": "r²SCAN", "starting_structure": "a calculated one from the Open Quantum Materials Database"}, "ground_state": {"method": "r²SCAN", "program": "dft", "energy_above_hull_meV_per_atom": 46, "magnetic_order": "none"}, "notes_on_the_results": {"notes": ["HSE06's levels were calculated at every k-point. A rough fit to them, from r²SCAN's bands, served only to choose the first of those k-points.", "The bands have a gap of 2.35 eV, against a gap of 1.61 eV in r²SCAN with spin–orbit coupling.", "Within 0.3 eV of their top, the valence bands have maxima at Γ (one valley), at the zone-boundary point k = (0.5, 0.5, −0.5) (2 valleys, 0.07 eV lower) and at Γ (one valley, 0.09 eV lower). Here k is in the reciprocal axes of the conventional cell. Valleys with a barrier of under 15 meV between them count as one. Where two bands cross, the interpolation can make the crossing look like a valley.", "The sums count the calculated bands' states within 1.2 eV of the band edges, with BoltzTraP2's limit on the Fermi function's argument (fd._FD_XMAX) set to 60. For the second set, our script finds the mean squared velocity at each energy in bins of 0.005 meV, on up to eight randomly shifted k-meshes.", "BoltzTraP2 interpolated the bands from 290 k-points that symmetry leaves distinct, and misses further points near the edges by about 1 meV. As a check, the sums were repeated with those further points in the interpolation, with other random shifts. That changes the given tables of Seebeck coefficients and conductivities by 1% or less, with a coefficient's size taken as at least 86 μV/K and at most 500.", "The highest power factor is sought among the dopings of 10¹⁷ to 10²¹ per cm³ that give the coefficient the carriers' own sign, and leave the Fermi level within 0.5 eV of the gap. At 600 and 900 K it is still rising at one of those limits."]}, "run_times": {"this_property": ["r²SCAN+SOC single point with band energies, 6 runs (8 atoms, 60 k-points): from 8 s (bands at 13 k-points) to 33 s (bands at 144 k-points) on 16 vCPUs (AMD EPYC), summing to 2.0 min.", "Gaussian-process model of a hybrid's correction to the bands, 4 runs: 2 to 4 s each on 4 vCPUs, summing to 11 s.", "HSE06+SOC single point with band energies, 3 runs (8 atoms, 32 k-points, light settings): from 82 s (bands at 18 k-points) to 2.0 min (bands at 23 k-points) on 16 vCPUs (AMD EPYC), summing to 4.8 min.", "HSE06+SOC single point with band energies, 2 runs (8 atoms, 32 k-points, bands at 185 k-points, light settings): 22 min each on 16 vCPUs (Intel Xeon).", "BoltzTraP2, band interpolation and Boltzmann transport, 2 runs (8 atoms, 12 bands): 33 s (318 irreducible k-points) and 34 s (290 irreducible k-points) on 4 vCPUs (AMD EPYC).", "BoltzTraP2, band interpolation and search for valleys (8 atoms, 12 bands, 290 irreducible k-points): 8 s on 4 vCPUs (AMD EPYC).", "Together these used 14 vCPU-hours."]}}